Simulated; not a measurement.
{"formula": "V3Cu2", "space_group": "I4/mmm", "property": "orbital make-up of the electronic states", "method": {"name": "r²SCAN, with Löwdin's projections of the states", "program": "our DFT code", "known_error": "In our tests on 61 crystals, our DFT code and VASP agreed within 0.05 eV on a centre and 1 point on a share nine times in ten, but another choice of orbitals often changes a share by 10 to 60% of itself, and typically moves a centre by 0.1 eV, or by 0.3 for an early metal's d and 0.7 for a metal's p."}, "notes": ["Our DFT code projects the states on free atoms' orbitals, made orthogonal by Löwdin's method, and our own script averages over energy, so counts and shares are approximate.", "A shell's centre is the mean energy of the middle 80% of its filled states, over all its element's atoms, and its marks are the means around their 10% and 90% points. Its count includes its share of the bonds, so a formally empty shell has one too.", "Energies are from the Fermi level, and states are counted down to −12 eV, or −17 for V 3d. A shell may have gaps between its marks, so its centre is a mean and needn't be a level. Weight in a distant band can pull a mark far out, and the centre too.", "Densities of states are of both spins, and are converged to about 5%, except beside narrow peaks and in dips. Those at the Fermi level are averaged over about 0.1 eV, so beside a steep edge they take in its tail.", "The rest of the states lies in shells that aren't named, such as most elements' outer s, or in no orbital, as between the atoms. Most metals' empty p shells aren't projected on, so their neighbours' counts and shares take in part of that weight.", "The remaining notes are on the crystal's structure and ground state.", "r²SCAN can give a metal moments that are too large, or that the real one lacks, and can choose the wrong order."], "structure": {"cell": {"a": 3.024, "c": 13.973}, "sites": [["V", "2a", 0, 0, 0], ["V", "4e", 0, 0, 0.399], ["Cu", "4e", 0, 0, 0.2045]], "relaxed_in": "r²SCAN", "starting_structure": "a calculated one from the Open Quantum Materials Database"}, "values": {"filled_shells": {"V 3d": {"electrons_per_atom": 4.0, "centre_eV": -1.79, "lower_mark_eV": -3.8, "upper_mark_eV": -0.5}, "Cu 3d": {"electrons_per_atom": 9.7, "centre_eV": -3.49, "lower_mark_eV": -4.6, "upper_mark_eV": -2.2}}, "states_at_the_fermi_level_per_eV_per_atom": 0.62, "mean_states_per_eV_per_atom_in_ranges_from_the_fermi_level": {"−1.5 to 0 eV": 0.92, "−0.3 to 0 eV": 0.64, "0 to 0.3 eV": 0.63, "0 to 1.5 eV": 1.02}, "shares_at_the_fermi_level_percent": {"V 3d": 77, "Cu 3d": 5, "the rest": 17}, "states_at_the_fermi_level_per_eV_per_atom_of_its_element": {"V 3d": 0.8, "Cu 3d": 0.086}}, "ground_state": {"method": "r²SCAN", "program": "our DFT code", "energy_above_hull_meV_per_atom": 0, "magnetic_order": "antiferromagnetic"}, "notes_on_the_results": {"notes": ["Within 1.5 eV of the Fermi level the density of states, per eV and atom and averaged over about 0.1 eV, is highest (1.60) at +1.10 eV. Within 1.5 eV of the Fermi level it is lowest (0.59) at −0.45 eV."]}, "run_times": {"this_property": ["Our DFT code, r²SCAN single point with density of states (10 atoms, 648 k-points, 3,840-point k-mesh for the density of states, spin-polarised): 59 s on 16 vCPUs (AMD EPYC)."]}}